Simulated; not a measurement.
{"formula": "FrIn(SO4)2", "space_group": "C2/m", "property": "spin–orbit splittings at the band edges", "method": {"name": "r²SCAN with spin–orbit coupling", "program": "dft", "known_error": "In our tests on 11 semiconductors with no atom heavier than tellurium, r²SCAN's split-off energies were typically 5% under the measured ones (in Carrier and Wei, arXiv:cond-mat/0403409), while its gaps are usually too narrow, and its spin splittings have had only one test against measurement (Sakano et al., arXiv:1205.3005)."}, "notes": ["The bands, and so the gap, were made self-consistent with spin–orbit coupling, with no atom moved.", "The crystal has an inversion, which with time reversal keeps every level twofold, so no band's spins are split.", "Coordinates of k are in the reciprocal axes of the conventional cell.", "The remaining notes are on the crystal's structure and ground state.", "Nearly all the compounds of Fr from which the hull is built are copies of like elements' compounds, so a missing competing phase is likelier than usual.", "The gap in r²SCAN is typically 20 to 30% too narrow, by our tests."], "structure": {"cell": {"a": 8.398, "b": 5.366, "c": 8.968, "beta": 96.87}, "sites": [["Fr", "2a", 0, 0, 0], ["In", "2c", 0, 0, 0.5], ["S", "4i", 0.3802, 0, 0.6836], ["O", "4i", 0.2537, 0, 0.5536], ["O", "4i", 0.3191, 0, 0.828], ["O", "8j", 0.0168, 0.2751, 0.3283]], "relaxed_in": "r²SCAN", "starting_structure": "a guess, made by putting other elements into another crystal's structure, with its cell estimated from like compounds, by learned potentials and a fit to DFT's volumes"}, "values": {"r²SCAN_gap_without_the_coupling_eV": 4.76, "r²SCAN_gap_with_the_coupling_eV": 4.77, "valence_top_at": "zone-boundary point k = (1, 0, 0)", "conduction_bottom_at": "Γ", "valence_spin_splitting_meV": 0, "valence_spin_splitting_coefficient_α_eV_Å": 0, "conduction_spin_splitting_meV": 0, "conduction_spin_splitting_coefficient_α_eV_Å": 0}, "ground_state": {"method": "r²SCAN", "program": "dft", "energy_above_hull_meV_per_atom": 0, "magnetic_order": "none"}, "notes_on_the_results": {"notes": ["Without the coupling, neither edge is a threefold level that lies clear of the other bands, so no split-off energy is given."]}, "run_times": {"this_property": ["r²SCAN+SOC single point with band energies (12 atoms, 50 k-points, with a search for the band edges over many further k-points): 3.4 min on 16 vCPUs (Intel Xeon)."]}}